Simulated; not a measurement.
{"formula": "CaAuZnAl2", "space_group": "I4mm", "property": "Bader charges", "method": {"name": "r²SCAN, with Bader's analysis of the density", "program": "our DFT code", "known_error": "In our tests on over 100 crystals, our DFT code's and VASP's mean charges of an element differed by 0.01 e in the median, and by about 0.3 e at most, in perchlorates, where our DFT code's match a calculation with all the electrons."}, "notes": ["A Bader charge is not an oxidation state: in a salt it's usually smaller, and in an alloy it also counts how the atoms share the space.", "Our own script averages the atoms' charges, and gives any maximum of the density on a bond between two like atoms of a non-metal or metalloid to those atoms.", "Electrons between the atoms, as in an electride, count as an atom's unless the density has a maximum there.", "The values leave out spin–orbit coupling."], "structure": {"cell": {"a": 4.178, "c": 11.233}, "sites": [["Ca", "2a", 0, 0, 0], ["Au", "2a", 0, 0, 0.3818], ["Zn", "2a", 0, 0, 0.6106], ["Al", "4b", 0, 0.5, 0.246]], "relaxed_in": "r²SCAN", "starting_structure": "a calculated one from the Open Quantum Materials Database"}, "values": {"mean_charges_e": {"Ca": 1.42, "Au": -2.5, "Zn": -1.31, "Al": 1.19}, "mean_basin_volumes_Å3": {"Ca": 14.2, "Au": 34.7, "Zn": 24.7, "Al": 12.2}}, "ground_state": {"method": "r²SCAN", "program": "our DFT code", "energy_above_hull_meV_per_atom": 7, "magnetic_order": "none"}, "run_times": {"this_property": ["Our DFT code, r²SCAN single point with Bader charges (5 atoms, 864 k-points): 14 s on 4 vCPUs (AMD EPYC)."]}}